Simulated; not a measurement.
{"formula": "Fe3Al3Si2", "space_group": "P-1", "property": "electric field gradients and quadrupole couplings", "method": {"name": "r²SCAN", "program": "dft", "known_error": "In our tests on 74 crystals, none a known magnet or with a U, 83 quadrupole couplings lay typically 10% from the measured ones, but small ones can be far off, and in four salts with nearly degenerate d orbitals Fe's Mössbauer splittings were mostly 1.6 to 3 times too large."}, "notes": ["The gradients are for atoms at rest. Vzz is the tensor's principal value of largest size. A coupling is the size of eQVzz/h, for the isotope's tabulated quadrupole moment Q (Stone, IAEA, INDC(NDS)-0833, 2021). A site's number counts its element's sites in the structure's order.", "The gradients are those of the magnetic state, whose order, uneven filling of the orbitals or slight distortion can give a site a gradient or an asymmetry that the structure's symmetry forbids. Where it makes a site's atoms differ, the largest is given. An NQR line leaves out the hyperfine field of that order, which would split it.", "The remaining notes are on the crystal's structure and ground state.", "r²SCAN puts the magnetic metals Cr, Fe and Co too low in energy beside many of their compounds, so one that has been made can seem unstable, most of all where that element is among its competing phases.", "r²SCAN can give a metal moments that are too large, or that the real one lacks, and can choose the wrong order."], "caution": "Some of these results are doubtful; see the notes after them.", "structure": {"cell": {"a": 4.656, "b": 6.196, "c": 7.367, "alpha": 103.99, "beta": 99.92, "gamma": 97.73}, "sites": [["Fe", "2i", 0.0701, 0.3286, 0.4204], ["Fe", "2i", 0.1384, 0.3382, 0.0468], ["Fe", "2i", 0.2745, 0.9917, 0.2325], ["Al", "2i", 0.2183, 0.9564, 0.891], ["Al", "2i", 0.2813, 0.0531, 0.5704], ["Al", "2i", 0.4572, 0.6165, 0.6712], ["Si", "2i", 0.0465, 0.6459, 0.2747], ["Si", "2i", 0.4138, 0.6735, 0.0653]], "relaxed_in": "r²SCAN", "starting_structure": "a calculated one from the Alexandria database"}, "values": {"sites": {"Fe1": {"Vzz_1e21_V_per_m2": -1.51, "asymmetry": 0.58}, "Fe2": {"Vzz_1e21_V_per_m2": 3.09, "asymmetry": 0.76}, "Fe3": {"Vzz_1e21_V_per_m2": -2.29, "asymmetry": 0.9}, "Al1": {"Vzz_1e21_V_per_m2": 1.08, "asymmetry": 0.89, "Vzz_axis": "at 54° to its shortest bond (to Fe)", "isotope": "27Al", "quadrupole_coupling_size_MHz": 3.82, "highest_NQR_line_MHz": 1.03}, "Al2": {"Vzz_1e21_V_per_m2": -3.66, "asymmetry": 0.55, "Vzz_axis": "at 25° to its shortest bond (to Fe)", "isotope": "27Al", "quadrupole_coupling_size_MHz": 13.0, "highest_NQR_line_MHz": 3.69}, "Al3": {"Vzz_1e21_V_per_m2": -3.25, "asymmetry": 0.53, "Vzz_axis": "at 47° to its shortest bond (to Fe)", "isotope": "27Al", "quadrupole_coupling_size_MHz": 11.5, "highest_NQR_line_MHz": 3.3}, "Si1": {"Vzz_1e21_V_per_m2": 4.99, "asymmetry": 0.35}, "Si2": {"Vzz_1e21_V_per_m2": 5.32, "asymmetry": 0.18}}}, "ground_state": {"method": "r²SCAN", "program": "dft", "energy_above_hull_meV_per_atom": 95, "magnetic_order": "antiferromagnetic"}, "notes_on_the_results": {"notes": ["By Löwdin's projections, Al1's p orbital along the axis of Vzz holds 0.73 electrons, and the two across it 0.82 each on average; Al2's p orbital along the axis of Vzz holds 0.87 electrons, and the two across it 0.68 each on average; Al3's p orbital along the axis of Vzz holds 0.86 electrons, and the two across it 0.67 each on average. These counts move charge from anions to cations, so they compare only between sites with like neighbours, and to about 0.03 electron. In our tests an imbalance of under 0.2 electron followed the gradient poorly.", "At Fe1, Fe2, Fe3, Si1 and Si2, a coarser mesh of k-points may change the gradient by up to a quarter, or by 0.04 × 10²¹ V/m² where it is small.", "Where the asymmetry is near 1, Vzz's sign and axis say little."]}, "run_times": {"this_property": ["r²SCAN single point with electric field gradients, 2 runs (32 atoms, spin-polarised): 3.7 min (150 k-points) and 6.5 min (294 k-points) on 16 vCPUs (AMD EPYC).", "r²SCAN single point (32 atoms, 270 k-points, spin-polarised): 7.4 min on 16 vCPUs (AMD EPYC).", "Together these used 4.7 vCPU-hours."]}}